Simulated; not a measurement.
{"formula": "Mg2Ti3O8", "space_group": "P6_3mc", "property": "shifts of the vibrations at Γ with pressure", "method": {"name": "harmonic modes at Γ, from force constants by perturbation theory in r²SCAN, in cells with 2% less and more volume, with the shape and atoms relaxed", "program": "The DFT code, with our own scripts for the modes and their slopes", "known_error": "In our tests on 14 insulators without moments, half of 62 measured slopes, all under 10 cm⁻¹ per GPa, were met within 0.4, and nine in ten within 1.1."}, "notes": ["A Grüneisen parameter is −d ln ν/d ln V, and a slope is that times the frequency over the bulk modulus, both at zero pressure and 0 K.", "A line whose frequency is imaginary or zero is given no shift.", "In our tests, two codes' Grüneisen parameters differed by up to 0.15 for lines above 170 cm⁻¹, and mostly by up to 0.4 for those from 90 to 150, and none under 90 was compared. For a line near 90 cm⁻¹ that pressure softens fast, they were −5.9 and −4.4.", "Polar modes are taken at their transverse frequencies.", "A negative frequency is an imaginary one.", "The remaining notes are on the crystal's structure and ground state.", "In a wide-gap oxide of Ti, V, Nb, Ta, Mo or W, the gap in r²SCAN is typically 0 to 15% below the measured edge of absorption, by our tests."], "caution": "Some of these results are doubtful; see the notes after them.", "values": {"highest_mode_slope_cm-1_per_GPa": null, "highest_mode_gruneisen_parameter": null, "least_gruneisen_parameter_of_modes_from_50_cm-1": null, "modes": [{"frequency_cm-1": -84, "symmetry": "B2", "allowed_in": "neither Raman nor infrared", "gruneisen_parameter": null, "slope_cm-1_per_GPa": null, "kinetic_energy_and_motion": "Ti 98%; stretches Ti–O"}, {"frequency_cm-1": -83, "symmetry": "A2", "allowed_in": "neither Raman nor infrared", "gruneisen_parameter": null, "slope_cm-1_per_GPa": null, "kinetic_energy_and_motion": "Ti 98%; stretches Ti–O"}, {"frequency_cm-1": 87, "symmetry": "E2", "allowed_in": "Raman", "gruneisen_parameter": null, "slope_cm-1_per_GPa": null, "kinetic_energy_and_motion": "Ti 83%"}, {"frequency_cm-1": 96, "symmetry": "E1", "allowed_in": "Raman and infrared", "gruneisen_parameter": null, "slope_cm-1_per_GPa": null, "kinetic_energy_and_motion": "Ti 94%"}, {"frequency_cm-1": 107, "symmetry": "E2", "allowed_in": "Raman", "gruneisen_parameter": null, "slope_cm-1_per_GPa": null, "kinetic_energy_and_motion": "Ti 86%"}, {"frequency_cm-1": 161, "symmetry": "B1", "allowed_in": "neither Raman nor infrared", "gruneisen_parameter": null, "slope_cm-1_per_GPa": null, "kinetic_energy_and_motion": "Ti 55%, O 37%"}, {"frequency_cm-1": 171, "symmetry": "E1", "allowed_in": "Raman and infrared", "gruneisen_parameter": null, "slope_cm-1_per_GPa": null, "kinetic_energy_and_motion": "Ti 63%, O 25%; stretches Ti–O"}, {"frequency_cm-1": 189, "symmetry": "E2", "allowed_in": "Raman", "gruneisen_parameter": null, "slope_cm-1_per_GPa": null, "kinetic_energy_and_motion": "O 55%, Ti 25%, Mg 20%; stretches Ti–O"}, {"frequency_cm-1": 222, "symmetry": "E2", "allowed_in": "Raman", "gruneisen_parameter": null, "slope_cm-1_per_GPa": null, "kinetic_energy_and_motion": "O 52%, Mg 40%"}, {"frequency_cm-1": 250, "symmetry": "A1", "allowed_in": "Raman and infrared", "gruneisen_parameter": null, "slope_cm-1_per_GPa": null, "kinetic_energy_and_motion": "Mg 64%, O 33%"}, {"frequency_cm-1": 250, "symmetry": "E1", "allowed_in": "Raman and infrared", "gruneisen_parameter": null, "slope_cm-1_per_GPa": null, "kinetic_energy_and_motion": "O 77%, Mg 18%"}, {"frequency_cm-1": 258, "symmetry": "E2", "allowed_in": "Raman", "gruneisen_parameter": null, "slope_cm-1_per_GPa": null, "kinetic_energy_and_motion": "O 45%, Mg 32%, Ti 24%"}, {"frequency_cm-1": 285, "symmetry": "B1", "allowed_in": "neither Raman nor infrared", "gruneisen_parameter": null, "slope_cm-1_per_GPa": null, "kinetic_energy_and_motion": "Mg 85%"}, {"frequency_cm-1": 292, "symmetry": "E1", "allowed_in": "Raman and infrared", "gruneisen_parameter": null, "slope_cm-1_per_GPa": null, "kinetic_energy_and_motion": "O 55%, Mg 42%"}, {"frequency_cm-1": 302, "symmetry": "A2", "allowed_in": "neither Raman nor infrared", "gruneisen_parameter": null, "slope_cm-1_per_GPa": null, "kinetic_energy_and_motion": "O 99%; stretches Ti–O"}, {"frequency_cm-1": 309, "symmetry": "E2", "allowed_in": "Raman", "gruneisen_parameter": null, "slope_cm-1_per_GPa": null, "kinetic_energy_and_motion": "O 65%, Mg 34%"}, {"frequency_cm-1": 316, "symmetry": "E1", "allowed_in": "Raman and infrared", "gruneisen_parameter": null, "slope_cm-1_per_GPa": null, "kinetic_energy_and_motion": "O 74%"}, {"frequency_cm-1": 319, "symmetry": "B2", "allowed_in": "neither Raman nor infrared", "gruneisen_parameter": null, "slope_cm-1_per_GPa": null, "kinetic_energy_and_motion": "O 99%; stretches Ti–O"}, {"frequency_cm-1": 336, "symmetry": "A1", "allowed_in": "Raman and infrared", "gruneisen_parameter": null, "slope_cm-1_per_GPa": null, "kinetic_energy_and_motion": "Mg 79%, O 19%; stretches Mg–O"}, {"frequency_cm-1": 345, "symmetry": "E1", "allowed_in": "Raman and infrared", "gruneisen_parameter": null, "slope_cm-1_per_GPa": null, "kinetic_energy_and_motion": "Mg 60%, O 36%"}, {"frequency_cm-1": 353, "symmetry": "B1", "allowed_in": "neither Raman nor infrared", "gruneisen_parameter": null, "slope_cm-1_per_GPa": null, "kinetic_energy_and_motion": "O 87%"}, {"frequency_cm-1": 357, "symmetry": "B1", "allowed_in": "neither Raman nor infrared", "gruneisen_parameter": null, "slope_cm-1_per_GPa": null, "kinetic_energy_and_motion": "Mg 73%, O 24%"}, {"frequency_cm-1": 367, "symmetry": "E2", "allowed_in": "Raman", "gruneisen_parameter": null, "slope_cm-1_per_GPa": null, "kinetic_energy_and_motion": "O 66%, Mg 21%; stretches Mg–O"}, {"frequency_cm-1": 391, "symmetry": "A1", "allowed_in": "Raman and infrared", "gruneisen_parameter": null, "slope_cm-1_per_GPa": null, "kinetic_energy_and_motion": "O 56%, Mg 25%, Ti 19%"}, {"frequency_cm-1": 394, "symmetry": "B2", "allowed_in": "neither Raman nor infrared", "gruneisen_parameter": null, "slope_cm-1_per_GPa": null, "kinetic_energy_and_motion": "O 98%; stretches Ti–O"}, {"frequency_cm-1": 405, "symmetry": "A2", "allowed_in": "neither Raman nor infrared", "gruneisen_parameter": null, "slope_cm-1_per_GPa": null, "kinetic_energy_and_motion": "O 98%; stretches Ti–O"}, {"frequency_cm-1": 416, "symmetry": "E1", "allowed_in": "Raman and infrared", "gruneisen_parameter": null, "slope_cm-1_per_GPa": null, "kinetic_energy_and_motion": "O 82%; stretches Ti–O"}, {"frequency_cm-1": 427, "symmetry": "E2", "allowed_in": "Raman", "gruneisen_parameter": null, "slope_cm-1_per_GPa": null, "kinetic_energy_and_motion": "O 90%; stretches Ti–O"}, {"frequency_cm-1": 459, "symmetry": "E1", "allowed_in": "Raman and infrared", "gruneisen_parameter": null, "slope_cm-1_per_GPa": null, "kinetic_energy_and_motion": "O 62%, Ti 28%; stretches Ti–O"}, {"frequency_cm-1": 462, "symmetry": "E2", "allowed_in": "Raman", "gruneisen_parameter": null, "slope_cm-1_per_GPa": null, "kinetic_energy_and_motion": "O 90%"}, {"frequency_cm-1": 474, "symmetry": "A1", "allowed_in": "Raman and infrared", "gruneisen_parameter": null, "slope_cm-1_per_GPa": null, "kinetic_energy_and_motion": "O 89%"}, {"frequency_cm-1": 493, "symmetry": "E1", "allowed_in": "Raman and infrared", "gruneisen_parameter": null, "slope_cm-1_per_GPa": null, "kinetic_energy_and_motion": "O 93%"}, {"frequency_cm-1": 501, "symmetry": "B1", "allowed_in": "neither Raman nor infrared", "gruneisen_parameter": null, "slope_cm-1_per_GPa": null, "kinetic_energy_and_motion": "O 72%, Ti 16%"}, {"frequency_cm-1": 504, "symmetry": "E2", "allowed_in": "Raman", "gruneisen_parameter": null, "slope_cm-1_per_GPa": null, "kinetic_energy_and_motion": "O 67%, Ti 18%, Mg 15%"}, {"frequency_cm-1": 541, "symmetry": "A1", "allowed_in": "Raman and infrared", "gruneisen_parameter": null, "slope_cm-1_per_GPa": null, "kinetic_energy_and_motion": "Ti 56%, O 36%"}, {"frequency_cm-1": 555, "symmetry": "B1", "allowed_in": "neither Raman nor infrared", "gruneisen_parameter": null, "slope_cm-1_per_GPa": null, "kinetic_energy_and_motion": "Ti 57%, O 41%"}, {"frequency_cm-1": 556, "symmetry": "A1", "allowed_in": "Raman and infrared", "gruneisen_parameter": null, "slope_cm-1_per_GPa": null, "kinetic_energy_and_motion": "O 89%; stretches Mg–O"}, {"frequency_cm-1": 558, "symmetry": "E2", "allowed_in": "Raman", "gruneisen_parameter": null, "slope_cm-1_per_GPa": null, "kinetic_energy_and_motion": "O 83%, Mg 16%; stretches Mg–O"}, {"frequency_cm-1": 561, "symmetry": "E1", "allowed_in": "Raman and infrared", "gruneisen_parameter": null, "slope_cm-1_per_GPa": null, "kinetic_energy_and_motion": "O 78%, Mg 22%; stretches Mg–O"}, {"frequency_cm-1": 596, "symmetry": "B1", "allowed_in": "neither Raman nor infrared", "gruneisen_parameter": null, "slope_cm-1_per_GPa": null, "kinetic_energy_and_motion": "O 86%; stretches Mg–O"}, {"frequency_cm-1": 599, "symmetry": "A1", "allowed_in": "Raman and infrared", "gruneisen_parameter": null, "slope_cm-1_per_GPa": null, "kinetic_energy_and_motion": "Ti 55%, O 45%; stretches Ti–O"}, {"frequency_cm-1": 601, "symmetry": "E1", "allowed_in": "Raman and infrared", "gruneisen_parameter": null, "slope_cm-1_per_GPa": null, "kinetic_energy_and_motion": "O 75%, Ti 25%; stretches Ti–O"}, {"frequency_cm-1": 601, "symmetry": "E2", "allowed_in": "Raman", "gruneisen_parameter": null, "slope_cm-1_per_GPa": null, "kinetic_energy_and_motion": "O 68%, Ti 29%; stretches Ti–O"}, {"frequency_cm-1": 609, "symmetry": "B1", "allowed_in": "neither Raman nor infrared", "gruneisen_parameter": null, "slope_cm-1_per_GPa": null, "kinetic_energy_and_motion": "O 79%, Ti 19%; stretches Ti–O"}, {"frequency_cm-1": 644, "symmetry": "A1", "allowed_in": "Raman and infrared", "gruneisen_parameter": null, "slope_cm-1_per_GPa": null, "kinetic_energy_and_motion": "O 93%; stretches Ti–O and Mg–O"}, {"frequency_cm-1": 671, "symmetry": "E1", "allowed_in": "Raman and infrared", "gruneisen_parameter": null, "slope_cm-1_per_GPa": null, "kinetic_energy_and_motion": "O 99%; stretches Ti–O"}, {"frequency_cm-1": 674, "symmetry": "E2", "allowed_in": "Raman", "gruneisen_parameter": null, "slope_cm-1_per_GPa": null, "kinetic_energy_and_motion": "O 95%; stretches Ti–O"}, {"frequency_cm-1": 699, "symmetry": "B1", "allowed_in": "neither Raman nor infrared", "gruneisen_parameter": null, "slope_cm-1_per_GPa": null, "kinetic_energy_and_motion": "O 82%; stretches Ti–O and Mg–O"}, {"frequency_cm-1": 702, "symmetry": "A1", "allowed_in": "Raman and infrared", "gruneisen_parameter": null, "slope_cm-1_per_GPa": null, "kinetic_energy_and_motion": "O 99%; stretches Ti–O and Mg–O"}, {"frequency_cm-1": 734, "symmetry": "B1", "allowed_in": "neither Raman nor infrared", "gruneisen_parameter": null, "slope_cm-1_per_GPa": null, "kinetic_energy_and_motion": "O 81%, Ti 16%; stretches Ti–O and Mg–O"}], "bulk_modulus_GPa": 144, "percent_change_of_axes_for_1_percent_of_volume": {"a": 0.2, "c": 0.6}}, "structure": {"cell": {"a": 5.915, "c": 9.341}, "sites": [["Mg", "2b", "1/3", "2/3", 0], ["Mg", "2b", "1/3", "2/3", 0.3931], ["Ti", "6c", 0.1628, 0.8372, 0.6726], ["O", "2a", 0, 0, 0.0649], ["O", "2b", "1/3", "2/3", 0.7856], ["O", "6c", 0.1634, 0.8366, 0.2713], ["O", "6c", 0.4811, 0.5189, 0.5503]], "relaxed_in": "r²SCAN", "starting_structure": "a calculated one from the Materials Project"}, "ground_state": {"method": "r²SCAN", "program": "dft", "energy_above_hull_meV_per_atom": 48, "magnetic_order": "none"}, "notes_on_the_results": {"notes": ["An imaginary frequency means that in r²SCAN the crystal would distort along that vibration. Moving the atoms along the vibration at 84i cm⁻¹ would lower the space group to P31c.", "No shift counts as a value, since the structure is unstable as calculated.", "Its harmonic spectrum, by frozen waves, has a mode of 84i cm⁻¹ at Γ, so the crystal may distort at 0 K, and all of this is for the undistorted structure.", "The remaining notes are on the crystal's structure and ground state.", "Learned potentials relaxed some other structures of this formula and put them higher, and DFT didn't calculate them, so one may still be lower."]}, "run_times": {"this_property": ["r²SCAN relaxation in a fixed cell, 5 runs (26 atoms, 196 k-points): from 13 s (2 steps) to 33 s (5 steps) on 16 vCPUs (AMD EPYC), summing to 2.0 min.", "r²SCAN DFPT Γ-point phonons with their ground state, 3 runs (26 atoms, 48 k-points): 40 to 60 s each on 16 vCPUs (AMD EPYC), summing to 2.4 min.", "Together these used 71 vCPU-minutes."]}}